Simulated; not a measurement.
{"title": "The resistivity that dilute N adds to Al3Ni", "method": "Plane-wave PAW DFT in our DFT code, at 570 eV with a Fermi–Dirac smearing of 0.1 eV. In a small cell of 64 sites, r²SCAN relaxed each defect from one or more shaken starts with no symmetry, and the lowest end was searched for lower electronic and magnetic states in each functional but LAK, which is run without spin, and only where r²SCAN finds no moment. A moment that gains under 0.01 eV is dropped. That form, and up to two within 0.2 eV of it, were then relaxed with their symmetry held in a large cell of 192 sites at the crystal's own lattice, which chose between them. The resistivity is that of a lone defect in the infinite metal, to all orders in the large cell's self-consistent potential (on 3×3×3 k-points), and is averaged over its equivalent sites and orientations. One at.% is one defect for each 100 of the crystal's atoms. At the Al site 8d, a separate search in that small cell began with the guest in holes beside the empty site, or in the place of an unlike neighbour that had moved onto it. A few of its lowest new ends were further starts, and were ranked in the large cell too. One is taken if it's lower by about 0.02 eV or more. At the Al site 8d, a lower form of another sort, with the guest well off that site or a host atom off its own, is given separately, as a pair. Its gain is from the final runs, while the energies of the next lowest ends are the relaxations', so the two can differ. PBEsol, RPBE and LAK take the same structure, scaled to their own volume of the crystal. It's the cold, dilute limit, with no phonons, clusters or Kondo effect, and with no spin–orbit coupling unless that is named.", "our tests": "In our r²SCAN tests on about ten symmetric defects in six good metals, a denser mesh or a smearing of 0.04 eV changed the resistivity by at most 2%, and a cell of half the size by at most 4% (or 5% for one very weak scatterer). On 28 impurities' places, about twice as many fresh starts of the same kinds found nothing lower by more than about 0.01 eV, but other kinds of start often did. The functionals' spread is no bound on the error. Every guest between the sites also had a separate search, which began with it in a host atom's place. That found a lower form for about one in twelve, all in compounds, and their records give that form or tell of it. About half of all the guests between the sites also had a wider search in VASP, which led to a form lower than ours for about 4% of them, so some of the rest probably have one too. Where H, B, C, N, O, F, P, S, Cl or Ar stands for a host atom, it was also searched from farther off that site. That found a lower form or pair at about one site in five, as their records say. Other guests had that search only in a few roomy hosts. About 600 of the searched sites also had a wider search in VASP, which led to a still lower form or pair at about 4% of them, so some of the rest probably have one too.", "lab check": "This method passed its lab check on elemental metals. The main method differed from the measured residual resistivities of 67 solutes and vacancies, in 12 elemental metals, by 30% on average, where our limit for passing is 35%. The 6 vacancies were off by a factor of 1.6 on average (5 too high), and the 12 solutes in cobalt by a factor of 1.6 on average (11 too low). The worst was a magnetic solute, too low by a factor of 4.9 in r²SCAN, but within a quarter in three other functionals. The main method differed from 6 less certain values, among them Ru's only two, by a factor of 2.3 on average. We found no measurement for Rh, Ir or a compound.", "host": {"formula": "Al3Ni", "structure": "space group Pnma", "space group": "Pnma (62)", "a, b and c in r²SCAN, Å": [6.581, 7.308, 4.77]}, "defects": [{"defect": "N between the sites", "the added resistivity in the dilute limit, in µΩ·cm per at.%, as a mean over directions": {"r²SCAN": 28.6, "PBEsol": 27.9, "RPBE": 28.0, "LAK": 29.0}, "the methods' range, as % of their mean": 4, "that resistivity along each axis, in r²SCAN": {"a": 29.6, "b": 24.5, "c": 31.7}, "that resistivity from the small cell, in r²SCAN": {"relaxed": 28.1}, "the relaxed defect, in r²SCAN": {"nearest atoms' distances from it, Å (and those of their sites in the perfect crystal)": ["1 Al at 1.85 (1.55)", "1 Al at 1.86 (1.59)", "1 Al at 1.89 (1.94)", "1 Al at 2.02 (2.34)", "1 Ni at 2.16 (2.13)"], "largest move of a host atom, Å": 0.33, "swelling of the crystal at a fixed number of sites, Å³, from the stress": 7.7, "Bader charge, e": -2.44, "host atoms' median Bader charges, e": {"Ni": -4.45}}, "search": {"starts": 7, "of which ended in this form": 2, "next lowest ends, in r²SCAN": [{"eV higher, in the small cell": 0.41, "nearest atoms": {"Al": 3, "Ni": 1}, "shortest distance, Å": 1.81}, {"eV higher, in the small cell": 0.58, "nearest atoms": {"Al": 4, "Ni": 1}, "shortest distance, Å": 1.85}, {"eV higher, in the small cell": 0.98, "nearest atoms": {"Al": 4, "Ni": 1}, "shortest distance, Å": 1.84}]}}, {"defect": "N bound to a vacancy on the Al site 4c", "the added resistivity in the dilute limit, in µΩ·cm per at.%, as a mean over directions": {"r²SCAN": 47.3, "PBEsol": 45.0, "RPBE": 45.2, "LAK": 48.7}, "the methods' range, as % of their mean": 8, "that resistivity along each axis, in r²SCAN": {"a": 51.3, "b": 35.7, "c": 54.8}, "that resistivity from the small cell, in r²SCAN": {"relaxed": 46.3, "with the host's atoms left on their sites": 49.0}, "the relaxed defect, in r²SCAN": {"nearest atoms' distances from it, Å (and those of their sites in the perfect crystal)": ["1 Al at 1.84 (1.61)", "1 Al at 1.84 (1.77)", "1 Al at 1.89 (1.74)", "1 Al at 2.04 (2.77)", "1 Ni at 2.15 (2.15)"], "largest move of a host atom, Å": 0.79, "distance from the site's middle, Å": 2.41, "swelling of the crystal at a fixed number of sites, Å³, from the stress": 5.9, "Bader charge, e": -2.44, "host atoms' median Bader charges, e": {"Ni": -4.43}}, "search": {"starts": 7, "of which ended in this form": 2, "next lowest ends, in r²SCAN": [{"eV higher, in the large cell": 0.22, "nearest atoms": {"Al": 4, "Ni": 1}, "shortest distance, Å": 1.97}, {"eV higher, in the small cell": 0.99, "nearest atoms": {"Al": 4, "Ni": 1}, "shortest distance, Å": 1.97}, {"eV higher, in the small cell": 1.3, "nearest atoms": {"Al": 3, "Ni": 2}, "shortest distance, Å": 1.85}]}, "doubts": ["Some of these results are doubtful; see the notes after them."], "notes_on_the_results": {"doubts": ["A host atom has moved 0.79 Å from its site, so the name says only how the defect began, and the method is less reliable for it."]}}, {"defect": "N beside a vacancy on the Al site 8d", "the added resistivity in the dilute limit, in µΩ·cm per at.%, as a mean over directions": {"r²SCAN": 46.1, "PBEsol": 44.0, "RPBE": 44.0, "LAK": 47.3}, "the methods' range, as % of their mean": 7, "that resistivity along each axis, in r²SCAN": {"a": 51.2, "b": 39.4, "c": 47.8}, "that resistivity from the small cell, in r²SCAN": {"relaxed": 45.2, "with the host's atoms left on their sites": 50.1}, "the relaxed defect, in r²SCAN": {"nearest atoms' distances from it, Å (and those of their sites in the perfect crystal)": ["1 Al at 1.85 (1.66)", "1 Al at 1.92 (1.90)", "1 Al at 1.93 (1.93)", "1 Al at 2.04 (2.31)", "1 Ni at 2.10 (2.02)"], "largest move of a host atom, Å": 0.3, "distance from the site's middle, Å": 2.52, "swelling of the crystal at a fixed number of sites, Å³, from the stress": 1.0, "Bader charge, e": -2.43, "host atoms' median Bader charges, e": {"Ni": -4.43}}, "search": {"starts": 10, "of which ended in this form": 1, "next lowest ends, in r²SCAN": [{"eV higher, in the large cell": 0.21, "nearest atoms": {"Al": 3, "Ni": 1}, "shortest distance, Å": 1.82}, {"eV higher, in the small cell": 0.26, "nearest atoms": {"Al": 3, "Ni": 1}, "shortest distance, Å": 1.83}, {"eV higher, in the small cell": 0.31, "nearest atoms": {"Al": 4, "Ni": 1}, "shortest distance, Å": 1.86}]}, "doubts": ["Some of these results are doubtful; see the notes after them."], "notes_on_the_results": {"doubts": ["In r²SCAN it's only metastable, since the same atoms are 0.67 eV lower as a pair: N near the Al site 8d, with its atom gone and one or more others displaced."]}}, {"defect": "N bound to a vacancy on the Ni site", "the added resistivity in the dilute limit, in µΩ·cm per at.%, as a mean over directions": {"r²SCAN": 43.3, "PBEsol": 41.1, "RPBE": 41.0, "LAK": 44.7}, "the methods' range, as % of their mean": 9, "that resistivity along each axis, in r²SCAN": {"a": 47.0, "b": 34.1, "c": 48.7}, "that resistivity from the small cell, in r²SCAN": {"relaxed": 41.9, "with the host's atoms left on their sites": 36.2}, "the relaxed defect, in r²SCAN": {"nearest atoms' distances from it, Å (and those of their sites in the perfect crystal)": ["1 Al at 1.83 (1.56)", "1 Al at 1.84 (1.60)", "1 Al at 1.88 (1.98)", "1 Al at 1.95 (2.26)"], "largest move of a host atom, Å": 0.31, "distance from the site's middle, Å": 2.22, "swelling of the crystal at a fixed number of sites, Å³, from the stress": 4.9}, "search": {"starts": 11, "of which ended in this form": 1, "next lowest ends, in r²SCAN": [{"eV higher, in the small cell": 0.37, "nearest atoms": {"Al": 5}, "shortest distance, Å": 1.88}, {"eV higher, in the small cell": 0.45, "nearest atoms": {"Al": 5}, "shortest distance, Å": 1.87}, {"eV higher, in the small cell": 0.53, "nearest atoms": {"Al": 4}, "shortest distance, Å": 1.84}]}}], "lower pairs": [{"defect": "N near the Al site 8d, with its atom gone and one or more others displaced", "the added resistivity in the dilute limit, in µΩ·cm per at.%, as a mean over directions": {"r²SCAN": 54.0, "PBEsol": 51.2, "RPBE": 51.0, "LAK": 55.6}, "the methods' range, as % of their mean": 9, "its energy less that of N beside a vacancy on the Al site 8d, which has the same atoms, eV": {"r²SCAN": -0.67, "PBEsol": -0.63, "RPBE": -0.65}, "that resistivity along each axis, in r²SCAN": {"a": 56.0, "b": 42.5, "c": 63.6}, "that resistivity from the small cell, in r²SCAN": {"relaxed": 52.6}, "the relaxed defect, in r²SCAN": {"nearest atoms' distances from it, Å (and those of their sites in the perfect crystal)": ["1 Al at 1.84 (1.56)", "1 Al at 1.84 (1.62)", "1 Al at 1.90 (1.94)", "1 Al at 1.95 (2.29)"], "largest move of a host atom, Å": 2.27, "distance from the site's middle, Å": 4.12, "its distance from the nearest site, which is Al's, Å": 1.56, "host atoms that moved over 1 Å": ["Ni by 2.27 Å, to 0.21 Å from the nearest site, which is Al's"], "swelling of the crystal at a fixed number of sites, Å³, from the stress": -3.6, "Bader charge, e": -2.53, "host atoms' median Bader charges, e": {"Ni": -4.41}}, "search": {"starts": 12, "of which ended in this form": 1, "next lowest ends, in r²SCAN": [{"eV higher, in the large cell": 0.14, "nearest atoms": {"Al": 4}, "shortest distance, Å": 1.83}, {"eV higher, in the large cell": 0.68, "nearest atoms": {"Al": 4, "Ni": 1}, "shortest distance, Å": 1.85}]}}], "where it sits": {"about": "Each place's energy over the lowest one's, in eV, with any host atom that it replaces returned to the crystal. Vibrations are left out, and this doesn't say how much dissolves. Those of the lower pairs that have a displaced host atom are left out of all this, and can be the lowest near a bound. The energies depend on the host's chemical potentials, and are given at the two outer bounds, where one of its own point defects costs nothing. A compound that forms a second phase first can stop an eV or more short of either. A functional is left out if those defects lack it, or if in it they would form by themselves. A place that is lowest at both bounds is lowest at any composition, and otherwise these don't settle it.", "at the bound that is rich in Al": {"between the sites": {"r²SCAN": 0.81, "PBEsol": 0.73, "RPBE": 0.76}, "bound to a vacancy on the Al site 4c": {"r²SCAN": 2.6, "PBEsol": 2.61, "RPBE": 2.37}, "beside a vacancy on the Al site 8d": {"r²SCAN": 2.83, "PBEsol": 2.66, "RPBE": 2.52}, "bound to a vacancy on the Ni site": {"r²SCAN": 0.0, "PBEsol": 0.0, "RPBE": 0.0}}, "at the bound that is rich in Ni": {"between the sites": {"r²SCAN": 0.0, "PBEsol": 0.0, "RPBE": 0.0}, "bound to a vacancy on the Al site 4c": {"r²SCAN": 1.14, "PBEsol": 1.26, "RPBE": 1.05}, "beside a vacancy on the Al site 8d": {"r²SCAN": 1.37, "PBEsol": 1.31, "RPBE": 1.19}, "bound to a vacancy on the Ni site": {"r²SCAN": 1.15, "PBEsol": 1.11, "RPBE": 0.94}}, "halfway between those": {"between the sites": {"r²SCAN": 0.0, "PBEsol": 0.0, "RPBE": 0.0}, "bound to a vacancy on the Al site 4c": {"r²SCAN": 1.47, "PBEsol": 1.57, "RPBE": 1.33}, "beside a vacancy on the Al site 8d": {"r²SCAN": 1.7, "PBEsol": 1.62, "RPBE": 1.48}, "bound to a vacancy on the Ni site": {"r²SCAN": 0.17, "PBEsol": 0.19, "RPBE": 0.09}}}, "series": ["The resistivity of N between the sites in conductors for wiring", "The resistivity of foreign atoms between the sites of Al3Ni", "The resistivity of N in place of an atom in conductors for wiring", "The resistivity of foreign atoms on the Al site 4c of Al3Ni", "The resistivity of foreign atoms on the Al site 8d of Al3Ni", "The resistivity of foreign atoms on the Ni site of Al3Ni", "The resistivity of N paired with a vacancy or a displaced atom in conductors for wiring"], "structures, in r²SCAN": {"crystal": {"primitive vectors, Å": [[0.0, 0.0, 4.7698], [6.5805, 0.0, 0.0], [0.0, 7.3082, 0.0]], "atoms, Å": ["Al 0.0608 1.8271 4.3688", "Al 1.1233 3.2417 1.7423", "Al 1.1233 0.4124 1.7423", "Al 2.1669 4.0666 4.1272", "Al 4.4136 3.2417 0.6427", "Al 5.4572 6.8958 3.0276", "Al 4.4136 0.4124 0.6427", "Al 5.4572 4.0666 3.0276", "Al 2.1669 6.8958 4.1272", "Al 3.3511 1.8271 2.786", "Al 6.5197 5.4812 0.4011", "Al 3.2294 5.4812 1.9838", "Ni 5.7259 1.8271 2.1173", "Ni 2.4356 1.8271 0.2676", "Ni 0.8546 5.4812 2.6526", "Ni 4.1449 5.4812 4.5022"], "supercell, in primitive vectors": [[0, 0, -2], [0, -2, -1], [-3, 0, -1]]}, "N between the sites": {"place in the crystal, Å": [1.014, 0.241, 0.17], "nearest atoms, from there": ["N 0 0 0", "Al 1.375 -0.678 -1.032", "Al 0.113 0.261 1.833", "Al -1.018 1.502 -0.533", "Al -0.934 -1.773 0.219", "Ni 1.466 1.583 0.124", "Al -2.199 -0.683 -2.009", "Ni -0.14 -2.092 -2.386", "Ni -1.911 1.62 1.993", "Al 0.091 0.163 -3.257", "Ni -0.166 -2.07 2.56", "Al -3.28 0.19 0.517", "Al 0.094 3.024 1.576", "Al 3.462 0.155 0.496", "Al 2.218 -2.064 1.842", "Al 2.343 1.623 -2.19", "Al -2.175 -0.657 2.859", "Ni -1.87 1.579 -2.806", "Al 1.141 -3.454 -0.829", "Ni 3.166 -2.084 -0.408", "Al 2.376 1.603 2.643", "Ni -3.395 -2.028 -0.411", "Al 1.137 3.816 -0.805", "Al 1.179 -0.7 4.04", "Al 2.23 -2.173 -3.039", "Al 0.107 2.985 -3.18", "Al -3.212 2.992 0.488"]}, "N bound to a vacancy on the Al site 4c": {"place in the crystal, Å": [0.061, 1.827, 4.369], "nearest atoms, from there": ["Al 0.493 -1.356 1.597", "N -0.955 -2.177 0.41", "Ni 2.409 -0.058 0.705", "Al 0.91 1.306 2.048", "Ni -0.923 0.014 -2.444", "Al -2.176 1.39 1.079", "Al -1.165 2.164 -1.347", "Al -1.077 -2.167 -1.427", "Ni -1.063 0.055 2.773", "Al -2.359 -1.336 1.26", "Al 2.097 2.199 -0.212", "Al 1.08 1.384 -2.608", "Al 1.116 -1.394 -2.635", "Al 2.234 -2.255 -0.287", "Al -3.224 0.006 -1.584", "Al 3.316 0.024 -1.557", "Al -0.108 3.627 0.789", "Al -0.07 -3.819 0.73", "Ni 0.795 3.632 -1.718", "Ni 0.847 -3.684 -1.768", "Ni -4.21 0.012 0.649", "Al -1.18 2.294 3.469", "Al -1.119 -2.222 3.556", "Ni -2.472 3.627 0.134", "Ni -2.505 -3.652 0.163", "Al 3.248 -0.02 3.123", "Al -2.244 -1.411 -3.784"]}, "N beside a vacancy on the Al site 8d": {"place in the crystal, Å": [1.123, 3.242, 1.742], "nearest atoms, from there": ["Ni 1.329 -1.462 -1.486", "Ni -0.256 2.303 0.863", "Al 0.963 0.816 -2.184", "N -0.611 0.824 2.304", "Ni -2.075 -1.455 0.356", "Al -1.037 -1.281 -2.04", "Al 1.238 0.717 2.21", "Al -2.208 0.839 1.218", "Al -0.026 -2.752 0.029", "Al -1.263 2.181 -1.292", "Al 2.231 -1.493 0.996", "Al -0.926 -1.179 2.507", "Al 2.105 2.26 0.214", "Al 3.267 -0.019 -1.088", "Al -3.314 0.008 -1.102", "Ni 1.386 -1.457 3.306", "Al -2.268 0.826 -3.486", "Ni 3.019 2.227 -2.016", "Al -1.252 2.197 3.477", "Ni -0.275 2.222 -3.821", "Al -2.244 -3.662 1.243", "Al 1.035 3.644 -2.377", "Al 1.038 -3.674 -2.357", "Al -3.309 -2.829 -1.134"]}, "N bound to a vacancy on the Ni site": {"place in the crystal, Å": [5.726, 1.827, 2.117], "nearest atoms, from there": ["N -1.467 1.66 0.099", "Al -0.308 -2.189 0.915", "Al -1.249 -1.438 -1.477", "Al 0.93 -0.033 2.225", "Al 1.936 -1.395 -0.382", "Al -2.353 0.089 0.62", "Al -1.224 1.32 -1.69", "Al -0.058 2.22 1.121", "Al 2.051 1.438 -0.392", "Al 0.952 -0.014 -2.647", "Ni 3.258 -0.009 -1.842", "Al -1.273 -1.377 3.246", "Ni -3.281 -0.038 -1.876", "Al -1.288 1.413 3.333", "Ni 1.687 -3.624 0.529", "Ni 1.731 3.654 0.499", "Al 0.775 -3.629 -1.725", "Al 0.788 3.633 -1.755", "Al -2.376 3.366 -0.142", "Al 3.01 -2.228 2.012", "Al 4.203 0 0.688", "Al 3.005 2.248 2.028", "Ni -3.274 0.01 2.897", "Ni 3.294 0.006 2.936", "Al -2.477 -3.671 -0.149", "Al -0.281 -2.245 -3.9", "Al -0.257 2.27 -3.957"]}, "N near the Al site 8d, with its atom gone and one or more others displaced": {"place of the site that lost its atom, Å": [1.123, 3.242, 1.742], "nearest atoms, from there": ["Ni 0.079 0.196 -0.005", "Al -1.943 0.866 1.262", "Ni -2.002 -1.412 0.378", "Ni 1.345 -1.454 -1.504", "Al 0.855 0.779 2.294", "Al 0.985 0.851 -2.222", "Al -1.026 -1.231 -2.017", "Al 2.085 -1.286 0.981", "Al -1.182 2.1 -1.205", "Al -0.01 -2.762 0.002", "Al 1.857 2.183 0.194", "Al -1.015 -1.417 2.587", "Al -3.31 0.027 -1.06", "Al 3.3 -0.013 -1.159", "Ni 1.311 -1.431 3.324", "N 1.202 3.865 0.786", "Al -2.254 0.858 -3.479", "Ni 3.02 2.246 -2.012", "Al -1.233 2.257 3.592", "Al -3.283 -2.795 -1.111", "Al -2.225 -3.652 1.272", "Al -0.219 4.456 -0.218", "Al 1.047 -3.646 2.371", "Al 3.298 -2.839 -1.082", "Al 1.048 -3.675 -2.353", "Al 0.953 3.545 2.583", "Al 1.01 3.642 -2.427", "Ni 2.984 2.192 2.792", "Al 3.304 4.495 -1.206", "Al 4.357 3.6 1.29", "Al 2.097 5.578 1.046", "Ni 1.274 5.921 -1.601", "Ni 1.31 5.902 3.385"]}}, "run_times": ["r²SCAN relaxation of the perfect crystal in our DFT code (16 atoms): 66 s on 8 vCPUs (AMD EPYC).", "r²SCAN relaxations from several starts, without symmetry, in our DFT code, 6 runs (64 to 65 atoms): 228 to 2,297 s each on 16 vCPUs (AMD EPYC, AMD EPYC 9R45, Intel Xeon).", "r²SCAN search for lower electronic states in our DFT code, 5 runs (64 to 65 atoms): 343 to 669 s each on 16 vCPUs (AMD EPYC, Intel Xeon).", "PBEsol stresses of the perfect crystal, for its volume, in our DFT code (16 atoms): 97 s on 8 vCPUs (AMD EPYC).", "PBEsol search for lower electronic states in our DFT code, 5 runs (64 to 65 atoms): 160 to 564 s each on 16 vCPUs (AMD EPYC, AMD EPYC 9755, Intel Xeon, Intel Xeon 6975P-C).", "RPBE stresses of the perfect crystal, for its volume, in our DFT code (16 atoms): 182 s on 8 vCPUs (Intel Xeon).", "RPBE search for lower electronic states in our DFT code, 5 runs (64 to 65 atoms): 131 to 316 s each on 16 vCPUs (AMD EPYC, AMD EPYC 9755, AMD EPYC 9R45).", "r²SCAN relaxation in our DFT code, 8 runs (192 to 193 atoms): 370 to 1,102 s each on 16 vCPUs (AMD EPYC, AMD EPYC 9755, Intel Xeon, Intel Xeon Platinum 8375C).", "r²SCAN residual resistivity in our DFT code, 13 runs (64 to 193 atoms): 398 to 2,065 s each on 16 vCPUs (AMD EPYC, AMD EPYC 9755, Intel Xeon, Intel Xeon 6975P-C).", "PBEsol residual resistivity in our DFT code, 5 runs (192 to 193 atoms): 363 to 950 s each on 16 vCPUs (AMD EPYC, AMD EPYC 9755, Intel Xeon, Intel Xeon Platinum 8488C).", "RPBE residual resistivity in our DFT code, 3 runs (192 to 193 atoms): 293 to 912 s each on 16 vCPUs (AMD EPYC, Intel Xeon Platinum 8488C).", "LAK stresses of the perfect crystal, for its volume, in our DFT code (16 atoms): 187 s on 8 vCPUs (Intel Xeon).", "LAK residual resistivity in our DFT code, 4 runs (192 to 193 atoms): 637 to 1,793 s each on 16 vCPUs (AMD EPYC, AMD EPYC 9755).", "r²SCAN single point on the perfect supercell in our DFT code, 2 runs (64 to 192 atoms): 23 to 34 s each on 16 vCPUs (AMD EPYC).", "PBEsol single point on the perfect supercell in our DFT code (192 atoms): 43 s on 16 vCPUs (AMD EPYC).", "RPBE single point on the perfect supercell in our DFT code (192 atoms): 37 s on 16 vCPUs (AMD EPYC).", "r²SCAN stresses of the perfect crystal, for its volume, in our DFT code (16 atoms): 197 s on 8 vCPUs (Intel Xeon).", "RPBE residual resistivity in our DFT code, in which at least one calculation stopped for want of memory, 2 runs: 342 to 569 s each on 16 vCPUs (Intel Xeon 6975P-C, Intel Xeon Platinum 8488C).", "RPBE residual resistivity in our DFT code (192 atoms): 345 s on 32 vCPUs (AMD EPYC 9755).", "RPBE residual resistivity in our DFT code (192 atoms): 23 s on one H100.", "LAK residual resistivity in our DFT code, in which at least one calculation stopped for want of memory: 666 s on 16 vCPUs (AMD EPYC 9755).", "LAK residual resistivity in our DFT code (192 atoms): 51 s on one H100."]}